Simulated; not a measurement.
{"formula": "Sc8Ga2Sn", "space_group": "C2/m", "property": "electric field gradients and quadrupole couplings", "method": {"name": "r²SCAN", "program": "dft", "known_error": "In our tests on 74 crystals, none a known magnet or with a U, 83 quadrupole couplings lay typically 10% from the measured ones, but small ones can be far off, and in four salts with nearly degenerate d orbitals Fe's Mössbauer splittings were mostly 1.6 to 3 times too large."}, "notes": ["The gradients are for atoms at rest. Vzz is the tensor's principal value of largest size. A coupling is the size of eQVzz/h, for the isotope's tabulated quadrupole moment Q (Stone, IAEA, INDC(NDS)-0833, 2021). A site's number counts its element's sites in the structure's order.", "Spin–orbit coupling is left out, which can move the gradients at and beside Sn. In our tests it moved some heavy elements' by next to nothing, and Bi's in Bi₂Se₃ by over half.", "The gradients are those of the magnetic state, whose order, uneven filling of the orbitals or slight distortion can give a site a gradient or an asymmetry that the structure's symmetry forbids. Where it makes a site's atoms differ, the largest is given. An NQR line leaves out the hyperfine field of that order, which would split it."], "caution": "Some of these results are doubtful; see the notes after them.", "structure": {"cell": {"a": 15.568, "b": 4.604, "c": 7.494, "beta": 116.24}, "sites": [["Sc", "4i", 0.1038, 0, 0.4613], ["Sc", "4i", 0.1807, 0, 0.9336], ["Sc", "4i", 0.3346, 0, 0.7621], ["Sc", "4i", 0.4634, 0, 0.2576], ["Ga", "4i", 0.2989, 0, 0.3425], ["Sn", "2a", 0, 0, 0]], "relaxed_in": "r²SCAN", "starting_structure": "a calculated one from the Alexandria database"}, "values": {"sites": {"Sc1": {"Vzz_1e21_V_per_m2": -1.33, "asymmetry": 0.5, "isotope": "45Sc", "quadrupole_coupling_size_MHz": 7.07, "highest_NQR_line_MHz": 1.48}, "Sc2": {"Vzz_1e21_V_per_m2": -1.79, "asymmetry": 0.55, "isotope": "45Sc", "quadrupole_coupling_size_MHz": 9.5, "highest_NQR_line_MHz": 1.97}, "Sc3": {"Vzz_1e21_V_per_m2": -3.52, "asymmetry": 0.04, "isotope": "45Sc", "quadrupole_coupling_size_MHz": 18.7, "highest_NQR_line_MHz": 4.02}, "Sc4": {"Vzz_1e21_V_per_m2": 1.65, "asymmetry": 0.24, "isotope": "45Sc", "quadrupole_coupling_size_MHz": 8.78, "highest_NQR_line_MHz": 1.87}, "Ga": {"Vzz_1e21_V_per_m2": 3.97, "asymmetry": 0.86, "Vzz_axis": "towards a neighbouring Sc", "isotope": "69Ga", "quadrupole_coupling_size_MHz": 16.4, "highest_NQR_line_MHz": 9.17}, "Sn": {"Vzz_1e21_V_per_m2": -3.2, "asymmetry": 0.4}}}, "ground_state": {"method": "r²SCAN", "program": "dft", "energy_above_hull_meV_per_atom": 61, "magnetic_order": "ferromagnetic", "kind_of_order_is_decided_in_this_method": false}, "notes_on_the_results": {"notes": ["By Löwdin's projections, Ga's p orbital along the axis of Vzz holds 0.96 electrons, and the two across it 1.02 each on average. These counts move charge from anions to cations, so they compare only between sites with like neighbours, and to about 0.03 electron. In our tests an imbalance of under 0.2 electron followed the gradient poorly.", "At Sc1, Sc2, Sc3, Sc4 and Sn, a coarser mesh of k-points may change the gradient by up to a quarter, or by 0.04 × 10²¹ V/m² where it is small.", "Where the asymmetry is near 1, Vzz's sign and axis say little.", "The remaining notes are on the crystal's structure and ground state.", "The magnetic order is undecided, since the lowest states are too close to rank with confidence. DFT often gives a metal weak moments that the real one lacks, so this one's may not be real."]}, "run_times": {"this_property": ["r²SCAN single point with electric field gradients, 2 runs (11 atoms, spin-polarised): 60 s (384 k-points) and 1.9 min (800 k-points) on 16 vCPUs (AMD EPYC).", "r²SCAN single point (11 atoms, 432 k-points, spin-polarised): 74 s on 16 vCPUs (AMD EPYC).", "Together these used 66 vCPU-minutes."]}}